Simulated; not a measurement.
{"formula": "HfFe4Sn", "space_group": "F-43m", "property": "plasma frequency and Fermi velocity", "method": {"name": "r²SCAN", "program": "The DFT code and BoltzTraP2 26.3.1", "known_error": "In our tests on 28 metals, its plasma frequencies missed the measured ones by 13% in the median and were mostly too high, most of all in the magnets Fe and FeSn, at 1.7 and 2.6 times the measured."}, "notes": ["BoltzTraP2 interpolated the bands from 220 irreducible k-points. The sums over the Fermi surface are at 300 K, without spin–orbit coupling. The plasma frequency is Drude's, unscreened. All electrons are taken to have one mean free path λ, which isn't calculated. Correlations that make electrons heavier are left out.", "These are the figures of the magnetic order that is given, and can change much with that order.", "The remaining notes are on the crystal's structure and ground state.", "r²SCAN puts the magnetic metals Cr, Fe and Co too low in energy beside many of their compounds, so one that has been made can seem unstable, most of all where that element is among its competing phases. r²SCAN puts grey tin, the reference for Sn, about 0.1 eV per atom too far below white tin, the metal (against the real difference in Mehl et al., arXiv:2010.07168). So a metal's formation energy can be about 0.1 eV too high for each Sn atom, as our fit to measured intermetallics also finds, with a wide scatter. That changes its energy above the hull only where elemental Sn is a competing phase.", "r²SCAN can give a metal moments that are too large, or that the real one lacks, and can choose the wrong order."], "structure": {"cell": {"a": 7.066}, "sites": [["Hf", "4a", 0, 0, 0], ["Fe", "16e", 0.6266, 0.6266, 0.6266], ["Sn", "4c", 0.25, 0.25, 0.25]], "relaxed_in": "r²SCAN", "starting_structure": "a calculated one from the Open Quantum Materials Database"}, "values": {"plasma_frequency_eV": 2.47, "rms_fermi_velocity_1e5_m_per_s": 1.71, "resistivity_times_mean_free_path_1e-16_ohm_m2": 16.4, "spin_polarisation_of_current_percent": 25}, "ground_state": {"method": "r²SCAN", "program": "dft", "energy_above_hull_meV_per_atom": 14, "magnetic_order": "ferrimagnetic"}, "notes_on_the_results": {"notes": ["The mean plasma frequency is 1.95 eV for the majority spin and 1.51 eV for the minority spin, which add in squares. In these sums the two spins have 0.56 and 0.61 states per eV and atom, with root-mean-square velocities of 1.97 and 1.44 × 10⁵ m/s. With one relaxation time, the current's spin polarisation is 25%, in favour of the majority spin."]}, "run_times": {"this_property": ["r²SCAN single point with band energies, 2 runs (6 atoms, 1,024 k-points, spin-polarised): 22 s (bands at 45 k-points) and 28 s (bands at 84 k-points) on 4 vCPUs (AMD EPYC).", "r²SCAN single point with band energies, 3 runs (6 atoms, 1,024 k-points, spin-polarised): from 12 s (bands at 220 k-points) to 26 s (bands at 320 k-points) on 16 vCPUs (AMD EPYC), summing to 60 s.", "BoltzTraP2, band interpolation and Boltzmann transport, 3 runs (6 atoms): from 5 s (10 bands, 45 irreducible k-points) to 6 s (11 bands, 220 irreducible k-points) on 4 vCPUs (AMD EPYC), summing to 16 s.", "Together these used 20 vCPU-minutes."]}}